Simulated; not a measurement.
{"material": "amorphous Mn₇₅B₂₅", "nominal_atomic_percent": {"B": 25.0, "Mn": 75.0}, "how_its_cells_were_made": "The learned potential PET-OMat-S 1.0 cooled 4 melts of about 100 atoms (starting temperature 2200 to 2300 K) at 59 to 63 K/ps, with its pressure corrected to DFT's, to 45% of their starting temperature, and then to 300 K in a few ps. VASP, in r²SCAN at one k-point, with collinear spin from a ferromagnetic start, then relaxed each glass's atoms and volume at 0 K. So fast a quench leaves more disorder than a real glass has, and the composition may really crystallise or unmix.", "cell": "Number 1 of 2. One cell's values scatter about the glass's.", "atoms_in_the_cell": {"B": 25, "Mn": 75}, "structure": {"method": "A learned potential's quench, relaxed in r²SCAN by VASP.", "cubic_cell_side_angstrom": 10.579, "positions_angstrom": {"B": [[8.72, 6.32, 0.44], [5.46, 5.44, 8.35], [0.46, 1.75, 7.1], [2.52, 8.79, 7.86], [2.28, 6.18, 1.92], [9.31, 3.84, 9.35], [10.1, 7.54, 2.91], [3.95, 8.63, 9.11], [5.34, 1.99, 9.48], [8.68, 9.81, 4.75], [10.29, 10.52, 4.57], [4.52, 1.48, 7.93], [0.23, 4.0, 10.5], [4.12, 3.89, 5.92], [5.37, 7.2, 1.57], [1.36, 6.94, 0.3], [3.11, 5.48, 3.36], [0.07, 5.44, 5.23], [0.05, 3.38, 1.55], [5.84, 8.26, 2.92], [9.12, 2.52, 1.94], [9.92, 6.24, 3.94], [6.35, 0.51, 9.92], [5.01, 5.24, 6.73], [2.94, 0.41, 5.34]], "Mn": [[3.29, 2.72, 9.24], [5.07, 4.25, 9.99], [7.56, 5.27, 9.38], [7.56, 8.08, 1.41], [2.85, 8.41, 5.46], [2.85, 10.56, 1.48], [4.03, 10.15, 7.02], [6.17, 4.21, 5.29], [4.3, 5.33, 1.55], [3.75, 7.62, 3.07], [5.54, 1.05, 1.25], [0.12, 8.47, 8.18], [1.09, 0.7, 8.86], [0.9, 3.5, 8.52], [3.42, 7.49, 0.59], [6.96, 10.0, 3.11], [1.96, 9.03, 10.04], [8.73, 1.34, 3.73], [4.44, 3.85, 3.64], [7.23, 3.5, 2.65], [0.74, 1.73, 4.99], [6.69, 5.5, 1.02], [5.48, 8.12, 5.15], [2.32, 4.89, 10.53], [1.32, 10.21, 6.52], [9.86, 2.03, 10.48], [8.12, 7.56, 9.24], [9.58, 9.54, 2.8], [2.6, 2.09, 6.91], [1.98, 3.93, 2.41], [4.42, 10.16, 3.85], [2.97, 1.74, 3.59], [8.13, 0.56, 1.17], [7.98, 7.83, 4.17], [6.03, 1.69, 3.79], [6.77, 6.47, 6.93], [8.4, 5.91, 2.59], [4.24, 7.22, 7.46], [6.06, 9.16, 8.52], [1.42, 6.51, 3.91], [1.36, 8.29, 2.0], [3.16, 4.73, 7.71], [5.98, 6.08, 3.48], [4.04, 0.21, 9.6], [10.39, 5.84, 9.57], [8.65, 10.27, 9.2], [3.85, 5.98, 5.24], [5.37, 9.26, 0.69], [8.25, 8.66, 6.85], [10.45, 8.29, 5.11], [2.27, 6.82, 8.91], [1.65, 10.04, 3.83], [9.4, 0.37, 6.43], [8.37, 5.29, 5.06], [7.33, 2.66, 10.1], [10.02, 8.05, 0.38], [6.67, 1.09, 7.9], [6.74, 10.42, 5.65], [5.46, 3.38, 7.65], [7.75, 2.35, 5.84], [0.46, 1.48, 2.52], [10.17, 3.65, 6.26], [10.04, 3.88, 3.57], [0.16, 5.7, 1.61], [2.01, 4.13, 5.12], [0.22, 10.42, 0.63], [4.83, 1.78, 5.75], [4.01, 2.8, 1.24], [1.5, 6.48, 6.57], [1.68, 2.27, 0.36], [5.4, 6.95, 9.85], [9.24, 2.07, 8.16], [9.47, 6.29, 7.12], [8.0, 4.15, 7.52], [8.89, 4.28, 0.74]]}}, "density": {"method": "The volume that VASP's r²SCAN gave after the learned potential's quench.", "known_error": "Against 31 measured amorphous metals it was 3% high on average, and its root-mean-square error in a change was 9%.", "g_per_cm3": 6.16}}